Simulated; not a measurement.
{"formula": "BaMg2Sb2", "space_group": "Pnma", "property": "relaxed structure and formation energy", "method": {"name": "r²SCAN+rVV10", "program": "dft"}, "notes": ["A learned potential took the relaxation's first steps, and DFT finished it. No distortion of lower symmetry was looked for, except any that an order of spins or orbitals brings, so the crystal may be unstable against one.", "The values with spin–orbit coupling rest on a further run, with no atom moved. All the others leave it out.", "The hull is built from a list of measured and predicted phases of these elements, in the same method. Most of those were relaxed by a learned potential and then loosely by DFT, which in a few left the potential's cell as it was.", "A label such as Mg1 counts that element's sites, in the structure's order.", "The formation energy is relative to bcc Ba, hcp Mg and rhombohedral Sb.", "Without spin–orbit coupling, a narrow gap in r²SCAN+rVV10 of a compound of Sb, Te, Hg or Tl can be too wide as well as too narrow.", "With spin–orbit coupling a gap in r²SCAN+rVV10 is usually too narrow, so it needn't be nearer the real one than the gap without."], "values": {"formation_energy_eV_per_atom": -0.918, "energy_above_hull_meV_per_atom": 40, "cohesive_energy_eV_per_atom": 3.21, "band_gap_eV": 1.07, "gap_is_direct": true, "least_direct_gap_eV": 1.07, "density_g_per_cm3": 4.55, "volume_Å3_per_atom": 31.37, "magnetic_order": "none", "formation_energy_with_spin_orbit_eV_per_atom": -0.918, "band_gap_with_spin_orbit_eV": 0.91, "least_direct_gap_with_spin_orbit_eV": 0.91, "dimensions_of_bonding": 3, "is_polar": false, "nearest_neighbours_Å": {"Mg–Sb": 2.79, "Ba–Sb": 3.57}, "neighbours": {"Ba": "7 Sb at 3.57 to 3.93 Å and 9 Mg at 3.70 to 4.22 Å", "Mg1": "4 Sb (1 at 2.79, 2 at 2.86 and 1 at 2.87 Å), 2 Mg at 3.26 Å and 4 Ba (1 at 3.70, 2 at 4.06 and 1 at 4.11 Å)", "Mg2": "4 Sb (2 at 2.81, 1 at 2.83 and 1 at 2.85 Å), 2 Mg at 3.52 Å and 5 Ba (1 at 4.12, 2 at 4.14 and 2 at 4.22 Å)", "Sb1": "4 Mg (1 at 2.83, 2 at 2.86 and 1 at 2.87 Å) and 4 Ba (2 at 3.78 and 2 at 3.93 Å)", "Sb2": "4 Mg (1 at 2.79, 2 at 2.81 and 1 at 2.85 Å) and 3 Ba (1 at 3.57 and 2 at 3.59 Å)"}, "lowest_mixture_of_other_formulas": [{"formula": "Ba2Mg2Sb3", "space_group": "C2/m", "share_of_atoms": 0.7, "formation_energy_eV_per_atom": -1.034, "structure_is_from": "Alexandria"}, {"formula": "Mg3Sb2", "space_group": "Ia-3", "share_of_atoms": 0.25, "formation_energy_eV_per_atom": -0.492, "structure_is_from": "the Materials Project"}, {"formula": "Mg", "share_of_atoms": 0.05}], "energy_above_that_mixture_meV_per_atom": -71}, "measured": ["Measured on BaMg2Sb2 (Al2CaSi2 type, P-3m1): density 4.47 g/cm³ (X-ray density).", "Measured on BaMg2Sb2 (P-3m1): volume 31.92 Å³/atom (diffraction)."], "structure": {"cell": {"a": 11.249, "b": 4.649, "c": 11.995}, "sites": [["Ba", "4c", 0.248, 0.25, 0.1843], ["Mg", "4c", 0.4125, 0.25, 0.4516], ["Mg", "4c", 0.4524, 0.25, 0.8992], ["Sb", "4c", 0.0162, 0.25, 0.8295], ["Sb", "4c", 0.1654, 0.25, 0.4716]], "relaxed_in": "r²SCAN+rVV10", "before_relaxation": {"source": "a guess, made by putting other elements into another crystal's structure, and relaxing or resizing it with learned potentials", "space_group": "Pnma", "cell": {"a": 11.302, "b": 4.685, "c": 12.003}, "sites": [["Ba", "4c", 0.249, 0.25, 0.1838], ["Mg", "4c", 0.4117, 0.25, 0.4517], ["Mg", "4c", 0.4518, 0.25, 0.8985], ["Sb", "4c", 0.0176, 0.25, 0.8302], ["Sb", "4c", 0.1639, 0.25, 0.4705]]}}, "notes_on_the_results": {"notes": ["The crystal lies 40 meV per atom above another structure of this formula, a measured one (COD 7221202) in space group P-3m1. That structure has a formation energy of −0.958 eV per atom and 32.1 Å³ per atom, and is listed with 5 atoms in its primitive cell. On its own mesh of k-points, that structure's gap is 1.2 eV in r²SCAN+rVV10.", "The Mg₃Sb₂ in the mixture lies 7 meV per atom below its usual form, which is in space group P-3m1 (COD 1539534).", "The relaxed crystal is itself among the listed phases, one built by analogy with a form of BaZn₂Sb₂.", "No moments survive from a start with parallel spins.", "The band gap is direct, at Γ."], "on_the_method": {"known_error": "On compounds with a large volume per atom in our tests, it missed measured formation enthalpies by 0.06 eV per atom and volumes by 1.7% on average. Its competing phases and elements may have used any of our builds. Put on one zero, their energies agreed within 0.13 meV per atom in nine of ten, but about one magnetic run in fifty ended in another state."}}, "run_times": {"relaxation_and_ground_state": ["The learned potential PET-MAD, first guess at the structure, which DFT may not use (20 atoms): 12 s on 4 vCPUs (Intel Xeon).", "r²SCAN+rVV10 single point, 2 runs (20 atoms): 20 s (12 k-points) and 34 s (16 k-points, spin-polarised) on 4 vCPUs (Intel Xeon).", "r²SCAN+rVV10 single point (20 atoms, 72 k-points): 14 s on 16 vCPUs (Intel Xeon).", "r²SCAN+rVV10 relaxation (20 atoms, 16 k-points, 5 steps): 13 s on 16 vCPUs (Intel Xeon).", "r²SCAN+rVV10 single point with band energies (20 atoms, 16 k-points, bands at 45 k-points): 19 s on 16 vCPUs (Intel Xeon).", "r²SCAN+rVV10 single point with band energies (20 atoms, 16 k-points, bands at 4 k-points): 28 s on 4 vCPUs (Intel Xeon).", "r²SCAN+rVV10+SOC single point with band energies, 2 runs (20 atoms, 12 k-points): 26 s (bands at 9 k-points) and 50 s (with a search for the band edges over many further k-points) on 16 vCPUs (Intel Xeon).", "Together these used 39 vCPU-minutes."]}}